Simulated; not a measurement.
{"formula": "NiFe3Sn2(PO4)6", "space_group": "R3", "property": "Bader charges", "method": {"name": "r²SCAN+U (U = 2.4 eV on Ni and 2.5 eV on Fe), with Bader's analysis of the density", "program": "our DFT code", "known_error": "In our tests on over 100 crystals, our DFT code's and VASP's mean charges of an element differed by 0.01 e in the median, and by about 0.3 e at most, in perchlorates, where our DFT code's match a calculation with all the electrons."}, "notes": ["Sites are numbered by element in the order of the structure's list, and are given only where an element's atoms differ by 0.05 e or more.", "A Bader charge is not an oxidation state: in a salt it's usually smaller, and in an alloy it also counts how the atoms share the space.", "Our own script averages the atoms' charges, and gives any maximum of the density on a bond between two like atoms of a non-metal or metalloid to those atoms.", "The values leave out spin–orbit coupling.", "The remaining notes are on the crystal's structure and ground state.", "In our tests on oxides, the gap in r²SCAN with a U missed measured ones by 0.5 eV on average, and was about as often too wide as too narrow.", "r²SCAN+U can choose the wrong magnetic order, or give one to a crystal that really has none."], "structure": {"cell": {"a": 8.666, "c": 20.202}, "sites": [["Ni", "3a", 0, 0, -0.0004], ["Fe", "3a", 0, 0, 0.2016], ["Fe", "3a", 0, 0, 0.5067], ["Fe", "3a", 0, 0, 0.7009], ["Sn", "3a", 0, 0, 0.3541], ["Sn", "3a", 0, 0, 0.8517], ["P", "9b", 0.0002, 0.3029, 0.605], ["P", "9b", 0.0346, 0.6643, 0.7687], ["O", "9b", 0.0189, 0.8111, 0.1636], ["O", "9b", 0.0075, 0.2204, 0.6688], ["O", "9b", 0.0005, 0.1688, 0.2793], ["O", "9b", 0.0087, 0.828, 0.7824], ["O", "9b", 0.1262, 0.669, 0.7059], ["O", "9b", 0.1413, 0.4594, 0.2115], ["O", "9b", 0.1662, 0.6706, 0.0948], ["O", "9b", 0.1628, 0.4921, 0.5904]], "relaxed_in": "r²SCAN+U (U = 2.4 eV on Ni and 2.5 eV on Fe)", "starting_structure": "a calculated one from the Materials Project"}, "values": {"mean_charges_e": {"Ni": 1.46, "Fe": 1.87, "Sn": 2.68, "P": 3.89, "O": -1.49}, "charges_of_unlike_sites_e": {"Fe1": 2.03, "Fe2": 2.01, "Fe3": 1.58, "O1": -1.49, "O2": -1.53, "O3": -1.47, "O4": -1.49, "O5": -1.52, "O6": -1.49, "O7": -1.46, "O8": -1.48}, "mean_basin_volumes_Å3": {"Ni": 8.9, "Fe": 8.4, "Sn": 10.9, "P": 2.8, "O": 15.0}}, "ground_state": {"method": "r²SCAN+U", "program": "our DFT code", "energy_above_hull_meV_per_atom": 86, "magnetic_order": "ferrimagnetic"}, "run_times": {"this_property": ["Our DFT code, r²SCAN+U single point with Bader charges (36 atoms, 128 k-points, spin-polarised): 81 s on 16 vCPUs (AMD EPYC)."]}}